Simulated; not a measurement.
{"formula": "CsScBr4", "space_group": "C2/c", "property": "band gap", "method": {"name": "HSE06, without phonons or spin–orbit coupling, but for the values that name the coupling", "program": "dft"}, "notes": ["HSE06's band edges were sought on its k-mesh, at points where the ground state's bands lie at or near their edges, and where its own levels pointed to a narrower gap. So a place that symmetry doesn't fix is usually taken from those bands, and is only rough.", "Coordinates of k are in the reciprocal axes of the conventional cell."], "caution": "The crystal's structure or ground state is in some doubt; see the notes after the results.", "values": {"band_gap_eV": 4.24, "gap_type": "indirect", "valence_top_at": "near k = (0.44, 0, −0.23)", "conduction_bottom_at": "near k = (0.67, 0, −0.5)", "least_direct_gap_eV": 4.32, "least_direct_gap_at": "near k = (0.67, 0, −0.39)", "band_gap_with_spin_orbit_eV": 4.18}, "structure": {"cell": {"a": 10.13, "b": 14.599, "c": 6.708, "beta": 118.76}, "sites": [["Cs", "4e", 0, 0.1282, 0.25], ["Sc", "4e", 0, 0.5807, 0.25], ["Br", "8f", 0.1579, 0.2972, 0.6958], ["Br", "8f", 0.1769, 0.4471, 0.1962]], "relaxed_in": "r²SCAN+rVV10", "starting_structure": "a calculated one from the Alexandria database"}, "ground_state": {"method": "r²SCAN+rVV10", "program": "dft", "energy_above_hull_meV_per_atom": 73, "band_gap_eV": 3.31, "magnetic_order": "none"}, "notes_on_the_results": {"notes": ["At their nearest, the two edges' k-points lie 0.26 Å⁻¹ apart.", "The gap with spin–orbit coupling is HSE06's, less the 0.06 eV that the coupling takes from the gap in r²SCAN on this structure.", "The remaining notes are on the crystal's structure and ground state.", "The crystal's relaxation moved far from the starting structure."], "on_the_method": {"known_error": "In our tests on ten ionic halides to which it gave 4 to 6 eV, HSE06 was 1.1 to 2.6 eV narrower than the measured band gap."}}, "run_times": {"this_property": ["HSE06 single point with band energies (12 atoms, 12 k-points, bands at 8 k-points): 12 s on 16 vCPUs (AMD EPYC).", "r²SCAN single point, 2 runs (12 atoms): 9 s (24 k-points) and 19 s (90 k-points) on 4 vCPUs (Intel Xeon).", "r²SCAN single point with band energies, 2 runs (12 atoms, 24 k-points): 6 s (bands at 50 k-points) and 13 s (bands at 74 k-points) on 16 vCPUs.", "r²SCAN single point with band energies (12 atoms, 24 k-points, bands at 30 k-points): 16 s on 4 vCPUs (Intel Xeon).", "r²SCAN+SOC single point with band energies (12 atoms, 24 k-points, with a search for the band edges over many further k-points): 34 s on 16 vCPUs (Intel Xeon).", "Together these used 20 vCPU-minutes.", "Of these, the runs added for a study of the band edges with spin–orbit coupling (methods run: r²SCAN, r²SCAN+SOC) used 17 vCPU-minutes.", "A calculation may also rest on runs that weren't added for it."]}}